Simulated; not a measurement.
{"formula": "GaPuCl5", "space_group": "C2/c", "property": "magnetic ground state among collinear orders", "method": {"name": "r²SCAN+rVV10", "program": "dft", "known_error": "On compounds of Ce, Yb and the actinides in our tests, it told rightly whether a magnet has a net moment or is an antiferromagnet in 29 of 41, and gave moments to 30 of 43 that have no magnetic order."}, "notes": ["The moments are spins alone, and a site's is that within a sphere whose radius is about 0.4 of its atom's shortest bond.", "A label such as Cl1 counts that element's sites, in the structure's order.", "The values with spin–orbit coupling rest on a further run, with no atom moved and the spins started along c. All the others leave it out. A small change in an actinide's spin doesn't show that the coupling matters little.", "A partly filled 5f shell has several states in r²SCAN, and a calculation can end in one that is up to 0.1 eV per atom above the lowest, with another gap and another ranking of the magnetic orders.", "The moments on plutonium are the spins alone, without the orbital moment, which opposes the spin and is usually as large or larger. The real moments on plutonium, and their order, may be quite different, or they may vanish. With five 5f electrons plutonium's real moment is about 1 μB at most, and with six it is zero, so a larger spin here doesn't mean a larger real moment.", "r²SCAN puts the filled 5f levels of plutonium too high and the empty ones too low, so the real gap may be much wider than r²SCAN's, as it was by 1.5 to 2 eV in our tests of three dioxides.", "The ground state's two gaps alone don't show whether spin–orbit coupling has inverted the bands.", "With spin–orbit coupling a gap in r²SCAN+rVV10 is usually too narrow, unless the bands are inverted, so it needn't be nearer the real one than the gap without."], "caution": "Some of these results are doubtful; see the notes after them.", "structure": {"cell": {"a": 11.06, "b": 8.445, "c": 10.349, "beta": 118.71}, "sites": [["Ga", "4e", 0, 0.5245, 0.25], ["Pu", "4a", 0, 0, 0], ["Cl", "4e", 0, 0.0986, 0.25], ["Cl", "8f", 0.0536, 0.307, 0.9484], ["Cl", "8f", 0.2689, 0.0714, 0.6737]], "relaxed_in": "r²SCAN+rVV10", "starting_structure": "a guess, made by putting other elements into a known structure and scaling its cell"}, "values": {"magnetic_order": "antiferromagnetic", "kind_of_order_is_decided_in_this_method": false, "net_moment_μB_per_formula_unit": 0.0, "site_moments_μB": {"Ga": [0.22, -0.22], "Pu": [4.82, -4.82], "Cl1": [0.03, -0.03], "Cl2": [0.06, -0.06], "Cl3": [0.06, -0.06]}, "with_spin_orbit": {"sizes_of_spin_moments_μB": {"Ga": 0.23, "Pu": 4.63}}, "without_it_on_the_same_k_points": {"sizes_of_spin_moments_μB": {"Ga": 0.22, "Pu": 4.82}}}, "ground_state": {"method": "r²SCAN+rVV10", "program": "dft", "energy_above_hull_meV_per_atom": 245}, "notes_on_the_results": {"notes": ["A second start reached a lower form with another magnetic state, so the kind of order isn't decided.", "By their coarse meshes of k-points, the list's energies can be several meV off.", "The crystal's relaxation moved far from the starting structure.", "Started from a learned potential's guess instead, DFT relaxes the crystal into another form, with space group C2 and 26.97 Å³ per atom, which is 140 meV per atom lower, and which the energy above the hull doesn't count. That form is ferromagnetic, with moments of up to 4.67 μB within atomic spheres.", "Spins are parallel out to 5.17 Å, and opposed in all of the Pu–Pu pairs at 6.91 Å and in all at 6.96 Å. The spins form alternating (100) layers, 4.8 Å apart. The pairs that Cl bridges at over 140° are Pu–Cl–Pu at 5.17 Å (144°), all parallel.", "This is the lowest state found from 15 collinear starts. The list's distances and energies, per Pu, are from rougher runs with fewer k-points, on one structure close to the final one. With the two compared states relaxed and with the full k-points, this state lies 12.1 meV per Pu below parallel spins. The list leaves out further states, from +149 up. In the list, the states at +79 and +83 are metals."]}}